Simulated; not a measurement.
{"series": "Pt(cyclo[CH2CH2CHCHCH2CHCHCH])(CH3)2*, on the clean faces of conductors", "what_changes": "the face", "about": "These values are gathered from the members' own records, and the series may have further members that aren't given here. A pair of members is compared in the methods that have both. The methods disagree on it if two put it in opposite orders, each by more than any stated margin, and it's otherwise too close to tell if one is within that margin. Signs are counted likewise. A percentage is null where the mean size is within the margin. Agreement between methods doesn't show that they're right.", "quantities": [{"quantity": "the energy of Pt(solid) + 10 CH4(g) → Pt(cyclo[CH2CH2CHCHCH2CHCHCH])(CH3)2* + 11.5 H2(g), in eV", "methods_and_checks": ["Plane-wave PAW DFT. rev-vdW-DF2 made the structures and vibrations, from starts that learned potentials proposed, and r²SCAN+rVV10, optB88-vdW and RPBE are single points on those structures. optB88-vdW is close kin to rev-vdW-DF2, so their agreement shows little, and RPBE has no dispersion, so it binds large fragments too weakly. A star marks what is adsorbed. Each fragment is alone in its cell on a clean face, where a film that grows is crowded and rough. Energies are electronic, with no zero-point energy unless they say so. Against 9 binding energies of H, O and small molecules on Ru, Rh and Ir, derived from measurements, the mean absolute error was 0.33 eV (29% of the mean size) in rev-vdW-DF2, 0.49 (43%) in r²SCAN+rVV10, 0.33 (29%) in optB88-vdW and 0.29 (25%) in RPBE. In rev-vdW-DF2, all of them were too strong. RPBE's error is mostly that of NH₃ and two alkanes, which it binds too weakly or not at all. In rev-vdW-DF2, 7 differences between them of over 0.2 eV (0.61 on average) were 25% off, and 100% had the right sign. So rev-vdW-DF2 missed our pass mark (0.2 eV and 25%, with differences under 50% off and 85% right in sign). Trends between faces are barely tested. No measured case had a halogen, a precursor or a large ligand, or was on Mo or a compound. In all 26 whole reactions that were checked against tabulated enthalpies (of metal halides, carbonyls and RuO₄), all four methods put the way from the gaseous precursor to the film too far uphill, by a mean 1.6 to 1.9 eV a molecule (47% to 57% of the mean size). Their spread doesn't show this error, and how it's shared among the steps is unknown."], "members": [{"member": "Pt(111)", "note": "It has a ring that lies on the slab, and holds its Pt by only one carbon, so it's well on the way to splitting.", "rev-vdW-DF2": 7.81, "r²SCAN+rVV10": 8.31, "optB88-vdW": 7.73, "RPBE": 11.64}, {"member": "PtSi(011)", "rev-vdW-DF2": 8.09, "r²SCAN+rVV10": 8.84, "optB88-vdW": 7.93, "RPBE": 11.05}], "agreement": {"margin": 0.05, "all methods but RPBE": {"on_each_member's_sign": {"agree": 2, "disagree": 0}, "on_each_pair's_order": {"agree": 1, "disagree": 0}}, "all methods": {"on_each_member's_sign": {"agree": 2, "disagree": 0}, "on_each_pair's_order": {"agree": 0, "disagree": 1}}, "r²SCAN+rVV10 against rev-vdW-DF2": {"on_each_member's_sign": {"agree": 2, "disagree": 0}, "on_each_pair's_order": {"agree": 1, "disagree": 0}, "mean_difference": 0.625, "mean_absolute_difference_as_percent_of_the_mean_size": 7.9, "mean_absolute_difference_in_changes_between_members_as_percent_of_their_mean_size": 89.3}, "optB88-vdW against rev-vdW-DF2": {"on_each_member's_sign": {"agree": 2, "disagree": 0}, "on_each_pair's_order": {"agree": 1, "disagree": 0}, "mean_difference": -0.12, "mean_absolute_difference_as_percent_of_the_mean_size": 1.5, "mean_absolute_difference_in_changes_between_members_as_percent_of_their_mean_size": 28.6}, "RPBE against rev-vdW-DF2": {"on_each_member's_sign": {"agree": 2, "disagree": 0}, "on_each_pair's_order": {"agree": 0, "disagree": 1}, "mean_difference": 3.4, "mean_absolute_difference_as_percent_of_the_mean_size": 42.7, "mean_absolute_difference_in_changes_between_members_as_percent_of_their_mean_size": 310.7}}}]}